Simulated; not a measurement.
{"formula": "La5Sn2OSe", "space_group": "P4/mmm", "property": "magnetic ground state among collinear orders", "method": {"name": "r²SCAN+rVV10", "program": "dft", "known_error": "On metals with no moment on V to Ni or in an f shell in our tests, it told rightly whether a magnet has a net moment or is an antiferromagnet in 4 of 7, gave moments to 7 of 18 that have no magnetic order, and made weak magnets' moments several times too large. Its competing phases and elements may have used any of our builds. Put on one zero, their energies agreed within 0.13 meV per atom in nine of ten, but about one magnetic run in fifty ended in another state."}, "notes": ["The moments are spins alone, and a site's is that within a sphere whose radius is about 0.4 of its atom's shortest bond.", "A label such as La1 counts that element's sites, in the structure's order.", "The values with spin–orbit coupling rest on a further run, with no atom moved and the spins started along c. All the others leave it out."], "caution": "Some of these results are doubtful; see the notes after them.", "values": {"magnetic_order": "ferromagnetic", "kind_of_order_is_decided_in_this_method": false, "net_moment_μB_per_formula_unit": 1.1, "magnetisation_T": 0.048, "site_moments_μB": {"La1": 0.05, "La2": 0.07, "La3": 0.06}, "spin_polarisation_at_fermi_level_percent": -6, "with_spin_orbit": {"net_spin_moment_μB_per_formula_unit": 0.86}, "without_it_on_the_same_k_points": {"net_spin_moment_μB_per_formula_unit": 0.86}, "list_of_orders": [{"order": "parallel spins", "energy_meV_per_magnetic_atom": 0}, {"order": "no moments", "energy_meV_per_magnetic_atom": 4.1}]}, "structure": {"cell": {"a": 4.742, "c": 11.916}, "sites": [["La", "1a", 0, 0, 0], ["La", "2e", 0, 0.5, 0.5], ["La", "2h", 0.5, 0.5, 0.2437], ["Sn", "2g", 0, 0, 0.2852], ["O", "1d", 0.5, 0.5, 0.5], ["Se", "1c", 0.5, 0.5, 0]], "relaxed_in": "r²SCAN+rVV10", "starting_structure": "a calculated one from the Alexandria database"}, "ground_state": {"method": "r²SCAN+rVV10", "program": "dft", "energy_above_hull_meV_per_atom": 84}, "notes_on_the_results": {"notes": ["By their coarse meshes of k-points, the list's energies can be several meV off.", "The polarisation is averaged over about 0.1 eV, and is negative since it favours the minority spin.", "The magnetic order is undecided, since the lowest states are too close to rank with confidence. One of them has no moments, and the values are for another. The pairs that O or Se bridges at over 140° are La–O–La at 4.74 Å (180°) and 6.11 Å (180°); and La–Se–La at 5.81 Å (180°) and 6.71 Å (180°). DFT often gives a metal weak moments that the real one lacks, so this one's may not be real.", "This is the lowest state found from nine collinear starts. The list's distances and energies, per La, are from rougher runs with fewer k-points, on the structure relaxed from parallel spins. With the two compared states relaxed and with the full k-points, the best other state lies 1.8 meV per La higher. Most of the moment lies outside the spheres of the atoms that count as magnetic, so these energies aren't couplings between those atoms' spins."]}}